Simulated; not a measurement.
{"formula": "Ca2RhTiO6", "space_group": "P2_1/c", "property": "electric field gradients and quadrupole couplings", "method": {"name": "r²SCAN", "program": "dft", "known_error": "In our tests on 74 crystals, none a known magnet or with a U, 83 quadrupole couplings lay typically 10% from the measured ones, but small ones can be far off, and in four salts with nearly degenerate d orbitals Fe's Mössbauer splittings were mostly 1.6 to 3 times too large."}, "notes": ["The gradients are for atoms at rest. Vzz is the tensor's principal value of largest size. A coupling is the size of eQVzz/h, for the isotope's tabulated quadrupole moment Q (Stone, IAEA, INDC(NDS)-0833, 2021). A site's number counts its element's sites in the structure's order.", "The gradients are those of the magnetic state, whose order, uneven filling of the orbitals or slight distortion can give a site a gradient or an asymmetry that the structure's symmetry forbids. Where it makes a site's atoms differ, the largest is given. An NQR line leaves out the hyperfine field of that order, which would split it.", "The remaining notes are on the crystal's structure and ground state.", "Without a U, r²SCAN can turn an insulating oxide or halide with moments into a metal.", "r²SCAN can give a metal moments that are too large, or that the real one lacks, and can choose the wrong order."], "caution": "Some of these results are doubtful; see the notes after them.", "structure": {"cell": {"a": 5.36, "b": 5.476, "c": 9.315, "beta": 125.03}, "sites": [["Ca", "4e", 0.2388, 0.0488, 0.7497], ["Rh", "2a", 0, 0, 0], ["Ti", "2d", 0.5, 0, 0.5], ["O", "4e", 0.1645, 0.2045, 0.458], ["O", "4e", 0.2542, 0.7101, 0.4564], ["O", "4e", 0.334, 0.0206, 0.2524]], "relaxed_in": "r²SCAN", "starting_structure": "a calculated one from the Alexandria database"}, "values": {"sites": {"Ca": {"Vzz_1e21_V_per_m2": -2.04, "asymmetry": 0.43, "isotope": "43Ca", "quadrupole_coupling_size_MHz": 2.01, "highest_NQR_line_MHz": 0.422}, "Rh": {"Vzz_1e21_V_per_m2": -2.99, "asymmetry": 0.73}, "Ti": {"Vzz_1e21_V_per_m2": -0.67, "asymmetry": 0.8, "Vzz_axis": "at 21° to its shortest bond (to O)", "isotope": "49Ti", "quadrupole_coupling_size_MHz": 3.99, "highest_NQR_line_MHz": 0.796}, "O1": {"Vzz_1e21_V_per_m2": 8.06, "asymmetry": 0.31, "isotope": "17O", "quadrupole_coupling_size_MHz": 4.99, "highest_NQR_line_MHz": 1.47}, "O2": {"Vzz_1e21_V_per_m2": 8.18, "asymmetry": 0.23, "isotope": "17O", "quadrupole_coupling_size_MHz": 5.06, "highest_NQR_line_MHz": 1.5}, "O3": {"Vzz_1e21_V_per_m2": 8.03, "asymmetry": 0.11, "isotope": "17O", "quadrupole_coupling_size_MHz": 4.97, "highest_NQR_line_MHz": 1.49}}}, "ground_state": {"method": "r²SCAN", "program": "dft", "energy_above_hull_meV_per_atom": 22, "magnetic_order": "ferromagnetic"}, "notes_on_the_results": {"notes": ["At Ca, Rh, O1, O2 and O3, a coarser mesh of k-points may change the gradient by up to a quarter, or by 0.04 × 10²¹ V/m² where it is small.", "The remaining notes are on the crystal's structure and ground state.", "The ground state leaves out spin–orbit coupling, which is strong on Rh, and can change or remove the moments, and with them the order and any gap."]}, "run_times": {"this_property": ["r²SCAN single point with electric field gradients, 2 runs (20 atoms, spin-polarised): 56 s (392 k-points) and 1.7 min (840 k-points) on 16 vCPUs (AMD EPYC)."]}}